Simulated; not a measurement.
{"formula": "Rb2PdCl6", "space_group": "Fm-3m", "property": "electronic permittivity and Born charges", "method": {"name": "HSE06 perturbation theory, with the ions held, on the structure from r²SCAN+rVV10", "program": "dft", "known_error": "In our tests of HSE06 on 19 crystals without moments, the electronic permittivity was typically 2% from the measured one, and at worst 35% too low."}, "notes": ["The indices and the reflectance, at normal incidence, hold well below the gap and above the vibrations, and the polarisability is by Clausius and Mossotti's relation.", "Tensors have x along a and y in the plane of a and b, and a Born tensor is that of the atom at its site's listed position, with a row for each direction of the field.", "The structure's stability wasn't tested in HSE06.", "The remaining notes are on the crystal's structure and ground state.", "In our tests on compounds of Rh, Ir, Pd, Pt or Au with oxygen or a halogen, the gap in r²SCAN+rVV10 was typically 30 to 50% narrower than HSE06's, which may itself be too wide."], "caution": "Some of these results are doubtful; see the notes after them.", "values": {"electronic_permittivity": 3.46, "refractive_index": 1.86, "principal_refractive_indices": [1.861, 1.861, 1.861], "birefringence": 0.0, "reflectance_below_the_gap": 0.091, "electronic_polarisability_Å3_per_formula_unit": 25.2, "electronic_permittivity_tensor": [[3.46, 0, 0], [0, 3.46, 0], [0, 0, 3.46]], "born_charges_e": [{"site": "Rb", "mean": 1.25}, {"site": "Pd", "mean": 1.58}, {"site": "Cl", "mean": -0.68, "tensor": [[-1.49, 0, 0], [0, -0.28, 0], [0, 0, -0.28]]}]}, "structure": {"cell": {"a": 9.789}, "sites": [["Rb", "8c", 0.25, 0.25, 0.25], ["Pd", "4a", 0, 0, 0], ["Cl", "24e", 0.238, 0, 0]], "relaxed_in": "r²SCAN+rVV10", "starting_structure": "a calculated one from the Materials Project"}, "ground_state": {"method": "r²SCAN+rVV10", "program": "dft", "energy_above_hull_meV_per_atom": 0, "magnetic_order": "none"}, "notes_on_the_results": {"notes": ["Where the gap without exact exchange is narrow or closed, as it is here, HSE06's electronic permittivity can be far off."]}, "run_times": {"this_property": ["HSE06 single point (9 atoms, 4×4×4 k-mesh): 16 s on 16 vCPUs (AMD EPYC).", "HSE06 DFPT permittivity and Born charges with their ground state (9 atoms, 4×4×4 k-mesh, 4×4×4 k-mesh for the field's response in a reduced basis, 8×8×8 k-mesh for the sum of the electric susceptibility, 2×2×2 k-mesh for the exact exchange in that response): 2.6 min on 32 vCPUs (AMD EPYC).", "Together these used 89 vCPU-minutes."]}}